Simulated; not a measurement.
{"formula": "Y6PtSb2", "space_group": "P-62m", "property": "relaxed structure and formation energy", "method": {"name": "r²SCAN+rVV10", "program": "dft", "known_error": "On compounds with a large volume per atom in our tests, it missed measured formation enthalpies by 0.06 eV per atom and volumes by 1.7% on average. Its competing phases and elements may have used any of our builds. Put on one zero, their energies agreed within 0.13 meV per atom in nine of ten, but about one magnetic run in fifty ended in another state."}, "notes": ["A learned potential took the relaxation's first steps, and DFT finished it. No distortion of lower symmetry was looked for, except any that an order of spins or orbitals brings, so the crystal may be unstable against one.", "The values with spin–orbit coupling rest on a further run, with no atom moved and the spins started along c. All the others leave it out.", "The hull is built from a list of measured and predicted phases of these elements, in the same method. Most of those were relaxed by a learned potential and then loosely by DFT, which in a few left the potential's cell as it was.", "In our tests the cohesive energies of 22 transition metals missed by 0.4 eV per atom on average, and a compound carries its elements' errors in proportion.", "The states at the Fermi level are averaged over about 0.1 eV.", "A label such as Y1 counts that element's sites, in the structure's order.", "The formation energy is relative to hcp Y (ferromagnetic in r²SCAN+rVV10, unlike the real metal; the moments lower that metal by about 40 meV per Y atom), fcc Pt and rhombohedral Sb.", "Our list of phases has no other structure of this formula, so none was compared.", "r²SCAN+rVV10 can give a metal moments that are too large, or that the real one lacks, and can choose the wrong order."], "values": {"formation_energy_eV_per_atom": -0.989, "energy_above_hull_meV_per_atom": 12, "cohesive_energy_eV_per_atom": 5.19, "band_gap_eV": 0.0, "states_at_fermi_level_per_eV_per_atom": 0.58, "unenhanced_sommerfeld_coefficient_mJ_per_K2_per_mol_of_atoms": 1.36, "density_g_per_cm3": 6.58, "volume_Å3_per_atom": 27.27, "magnetic_order": "ferromagnetic", "kind_of_order_is_decided_in_this_method": true, "net_moment_μB_per_formula_unit": 4.3, "formation_energy_with_spin_orbit_eV_per_atom": -0.987, "band_gap_with_spin_orbit_eV": 0.0, "states_at_fermi_level_with_spin_orbit_per_eV_per_atom": 0.58, "dimensions_of_bonding": 3, "is_polar": false, "nearest_neighbours_Å": {"Y–Pt": 2.88, "Y–Sb": 3.2}, "neighbours": {"Y1": "4 Sb at 3.26 Å, 1 Pt at 3.34 Å and 6 Y (4 at 3.57 and 2 at 3.58 Å)", "Y2": "2 Pt at 2.88 Å (91° apart), 2 Sb at 3.20 Å and 8 Y (2 at 3.49, 4 at 3.57 and 2 at 3.58 Å)", "Pt": "9 Y (6 at 2.88 and 3 at 3.34 Å)", "Sb": "9 Y (3 at 3.20 and 6 at 3.26 Å)"}, "lowest_mixture_of_other_formulas": [{"formula": "Y5PtSb2", "space_group": "Pnma", "share_of_atoms": 0.889, "formation_energy_eV_per_atom": -1.126, "structure_is_by_analogy": true}, {"formula": "Y", "share_of_atoms": 0.111}], "energy_above_that_mixture_meV_per_atom": 12}, "structure": {"cell": {"a": 8.286, "c": 4.128}, "sites": [["Y", "3f", 0.4034, 0, 0], ["Y", "3g", 0.7568, 0, 0.5], ["Pt", "1a", 0, 0, 0], ["Sb", "2d", "1/3", "2/3", 0.5]], "relaxed_in": "r²SCAN+rVV10", "before_relaxation": {"source": "a calculated one from the Alexandria database", "space_group": "P-62m", "cell": {"a": 8.34, "c": 4.122}, "sites": [["Y", "3f", 0.4009, 0, 0], ["Y", "3g", 0.7553, 0, 0.5], ["Pt", "1a", 0, 0, 0], ["Sb", "2d", "1/3", "2/3", 0.5]]}}, "notes_on_the_results": {"notes": ["The relaxed crystal is itself among the listed phases, one from Alexandria."]}, "run_times": {"relaxation_and_ground_state": ["The learned potential PET-MAD, first guess at the structure, which DFT may not use (9 atoms): 9 s on 4 vCPUs (AMD EPYC).", "r²SCAN+rVV10 single point, 4 runs (9 atoms): from 18 s (250 k-points, light settings) to 30 s (250 k-points, spin-polarised, light settings) on 4 vCPUs (AMD EPYC), summing to 92 s.", "r²SCAN+rVV10 single point, 8 runs (spin-polarised): from 14 s (9 atoms, 360 k-points, light settings) to 83 s (18 atoms, 216 k-points) on 16 vCPUs (AMD EPYC), summing to 4.0 min.", "r²SCAN+rVV10 relaxation, 2 runs (spin-polarised): 22 s (9 atoms, 225 k-points, 6 steps) and 52 s (18 atoms, 84 k-points, 5 steps) on 16 vCPUs (AMD EPYC).", "r²SCAN+rVV10 single point with band energies (9 atoms, 432 k-points, bands at 98 k-points, spin-polarised): 36 s on 16 vCPUs (Intel Xeon).", "r²SCAN+rVV10 single point with density of states (9 atoms, 112 k-points, 896-point k-mesh for the density of states, spin-polarised): 18 s on 16 vCPUs (AMD EPYC).", "r²SCAN+rVV10+SOC single point with density of states (9 atoms, 112 k-points, 896-point k-mesh for the density of states): 43 s on 16 vCPUs (AMD EPYC).", "Together these used 1.9 vCPU-hours."]}}